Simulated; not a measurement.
{"formula": "CaCuCrTe3", "space_group": "P2_1/m", "property": "altermagnetism and spin splitting", "method": {"name": "r²SCAN+rVV10", "program": "dft", "known_error": "Its classing of a given order agreed with a second analysis for all 137 antiferromagnets in our tests, so it is as sure as the calculated order and structure."}, "notes": ["The values leave out spin–orbit coupling.", "The remaining notes are on the crystal's structure and ground state.", "r²SCAN+rVV10 can choose the wrong magnetic order, or give one to a crystal that really has none."], "caution": "The crystal's structure or ground state is in some doubt; see the notes after the results.", "values": {"is_altermagnet": false, "largest_spin_moment_within_a_sphere_μB": 3.18}, "structure": {"cell": {"a": 8.118, "b": 4.096, "c": 9.228, "beta": 102.27}, "sites": [["Ca", "2e", 0.1818, 0.25, 0.2639], ["Cu", "2e", 0.0669, 0.25, 0.5747], ["Cr", "2e", 0.6646, 0.25, 0.1582], ["Te", "2e", 0.1134, 0.25, 0.8689], ["Te", "2e", 0.567, 0.25, 0.8546], ["Te", "2e", 0.7389, 0.25, 0.4662]], "relaxed_in": "r²SCAN+rVV10", "starting_structure": "a calculated one from the Open Quantum Materials Database"}, "ground_state": {"method": "r²SCAN+rVV10", "program": "dft", "energy_above_hull_meV_per_atom": 75, "magnetic_order": "antiferromagnetic"}, "notes_on_the_results": {"notes": ["In the calculated order, spins are parallel out to 7.08 Å, and opposed in all of the Cr–Cr pairs at 7.64 Å and in all at 7.68 Å. The real crystal's pattern can be another.", "It isn't an altermagnet, since a translation takes one spin's atoms to the other's, which makes the two spins' bands the same at every k-point. None of the orders that were searched is one.", "The remaining notes are on the crystal's structure and ground state.", "Calculated moments can open a gap as narrow as this crystal's in one that is really a metal, as r²SCAN's do in TaSe₂, though a real gap may also be wider."]}}